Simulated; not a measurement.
{"formula": "IrO3", "space_group": "P6_322", "property": "surface energy and work function", "of": {"face": "(1 0 -1 1)", "termination": "half a plane of O, with O at 0.48 Å, O at 1.01 Å and Ir at 1.24 Å beneath it as cut"}, "method": {"name": "r²SCAN on a slab", "program": "dft", "known_error": "In our r²SCAN tests, work functions were 0.2 eV too low on average and up to 0.7 (37 faces of 16 crystals), and five elements' mean surface energies within 21% of measurement; compounds' are untested."}, "notes": ["The surface stress is rough: in our test on one face of a metal, it went from 0.8 to 1.9 N/m with the mesh and the thickness.", "The cut leaves half of one plane on each side, and a face that ends in a whole plane can have very different values.", "The cut breaks 10.7 Ir–O (1.90 Å) bonds per nm², for the two new faces together.", "The slab is bare and stoichiometric. A learned potential (PET-OMat) chose its cut and starting positions, from which r²SCAN relaxed it. A reconstruction may have been missed, and no other thickness was tried.", "The values leave out spin–orbit coupling."], "caution": "Some of these results are doubtful; see the notes after them.", "values": {"surface_energy_J_per_m2": 1.2, "work_function_eV": 6.92, "tensile_surface_stress_averaged_over_directions_N_per_m": 0.2, "outer_atoms_move_out_from_slab_middle_A": {"O": 0.01}}, "structure": {"cell": {"a": 4.719, "c": 4.338}, "sites": [["Ir", "2c", "1/3", "2/3", 0.25], ["O", "6g", 0.3378, 0, 0]], "relaxed_in": "r²SCAN", "starting_structure": "a calculated one from the Alexandria database", "slab": {"atoms": 64, "thickness_A": 11.9, "surface_cell": {"a": 4.72, "b": 11.92, "gamma": 90.0}}}, "ground_state": {"method": "r²SCAN", "program": "dft", "energy_above_hull_meV_per_atom": 106, "magnetic_order": "none"}, "notes_on_the_results": {"notes": ["Relaxing moves O atoms by up to 1.2 Å, so the values are of a face that has rearranged, and may no longer end as it was cut.", "Another cut of this face gives 1.25 J/m², as the mean of its two sides."]}, "run_times": {"this_property": ["The learned potential PET-OMat, first guess at the structure, which DFT may not use (8 atoms): 10 s on 4 vCPUs (AMD EPYC).", "The learned potential PET-OMat, screening and relaxations of candidate slabs, 3 runs (at most 112 atoms): from 65 s (1 face) to 4.8 min (12 faces) on 16 vCPUs, summing to 7.8 min.", "r²SCAN relaxation in a fixed cell, 4 runs (cell with vacuum): from 38 s (24 atoms, 72 k-points, 6 steps) to 5.7 min (64 atoms, 32 k-points, 11 steps) on 16 vCPUs (Intel Xeon), summing to 13 min.", "r²SCAN single point, 6 runs: from 30 s (16 atoms, 1,260 k-points) to 2.7 min (32 atoms, 108 k-points, cell with vacuum) on 16 vCPUs (Intel Xeon), summing to 9.2 min.", "r²SCAN single point, 2 runs (8 atoms): 59 s (2,496 k-points) and 1.8 min (2,376 k-points) on 4 vCPUs (Intel Xeon).", "Together these used 8.1 vCPU-hours.", "These runs were for 4 cuts of its faces together."]}}